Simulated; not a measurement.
{"formula": "Sn3(PO4)F3", "space_group": "R3", "property": "lattice thermal conductivity", "of": {"temperature_K": 300}, "method": {"name": "the phonons' Boltzmann equation with three-phonon, four-phonon and isotope scattering, and wave-like tunnelling between branches, on forces from r²SCAN", "program": "The DFT code, phono3py 4.13 and FourPhonon 1.3, with our own scripts for the force constants", "known_error": "In our tests near 300 K, some in PBEsol, crystals that were too anharmonic for this method or had imaginary modes came out at 0.3 to 4 times the measured value."}, "notes": ["An element's sites are numbered in the order in which the structure lists them.", "Wavevectors q are in the reciprocal axes of the conventional cell.", "The values leave out spin–orbit coupling.", "The remaining notes are on the crystal's structure and ground state.", "The gap in r²SCAN is typically 20 to 30% too narrow, by our tests."], "caution": "Some of these results are doubtful; see the notes after them.", "values": {"conductivity_W_per_m_K": null}, "structure": {"cell": {"a": 11.953, "c": 4.64}, "sites": [["Sn", "9b", 0.0962, 0.5488, 0], ["P", "3a", 0, 0, 0.8362], ["O", "3a", 0, 0, 0.5008], ["O", "9b", 0.0853, 0.9447, 0.9357], ["F", "9b", 0.1315, 0.3966, 0.055]], "relaxed_in": "r²SCAN", "starting_structure": "a measured one from the Crystallography Open Database"}, "ground_state": {"method": "r²SCAN", "program": "dft", "energy_above_hull_meV_per_atom": 0, "magnetic_order": "none"}, "notes_on_the_results": {"notes": ["The conductivity isn't settled, since at 300 K the calculated widths of its phonons are on average 28.6% of their frequencies, counting none as over 100%, and we trust this perturbation theory only up to 8%. Without four-phonon scattering, whose calculated rates are unsure once they are so high, the mean width would be 8.9%. The fitted force constants give no imaginary phonon.", "The solution itself came to 0.64 W/(m K), as a mean over directions. That and the figures below may be far off, and count as no values. In our tests, crystals that were too anharmonic mostly came out at 0.4 to 0.9 times their measured conductivities, but CuI at 4 times. The force constants were fitted to the forces in 128 randomly displaced supercells, with Born charges found by perturbation theory with r²SCAN.", "By direction, the solution came to 0.65 W/(m K) in the plane of a and b, and 0.61 along c.", "The heat capacity is 1.88 MJ/(m³ K). In displacements as large as classical thermal motion's, the cubic forces are 16% of the harmonic ones. The strongest bonds set that figure, which says little of a loosely held atom. Over all the modes, most of which carry little heat, the phonons' widths are on average 28.6% of their frequencies, and would be 8.9% without four-phonon scattering. Four-phonon collisions make 47% of the scattering of those that carry the heat.", "Half of the heat is carried by phonons below 62 cm⁻¹, and nine tenths below 445, in a spectrum that reaches 1084 and whose widest gap runs from 592 to 937. Half is carried by free paths of over 0.56 nm, in modes that hold 1.9% of the heat capacity. Half is carried by phonons that are faster than 1.6 km/s, and half by those that live longer than 0.36 ps. These medians follow whichever modes still carry the heat, so more scattering can raise them.", "By frequency, in steps of 100 cm⁻¹ from zero, the shares of the heat are 57, 13, 9, 6, 8 and 5%, with 1% above 600. By branch, counted from the lowest at each wavevector, the first 6 carry 20, 17, 12, 1, 1 and 2%, and the other 27 together 46%.", "These are the 8 modes with the largest shares of the heat on this mesh of 825 wavevectors, each with its number of equivalent wavevectors, its frequency, speed and lifetime, and their joint share: branch 1 at q = (1/5, 0, 0), ×6, 11 cm⁻¹, 1.9 km/s, 9.8 ps, 7.2%; branch 2 at q = (1/5, 0, 0), ×6, 13 cm⁻¹, 2.0 km/s, 5.5 ps, 4.8%; branch 3 at q = (0, 0, 1/11), ×2, 27 cm⁻¹, 4.0 km/s, 2.8 ps, 3.6%; branch 2 at q = (1/5, 0, 1/11), ×6, 19 cm⁻¹, 2.1 km/s, 3.8 ps, 3.2%; branch 3 at q = (0, 1/5, 1/11), ×6, 29 cm⁻¹, 3.5 km/s, 0.84 ps, 1.9%; branch 2 at q = (0, 1/5, 1/11), ×6, 19 cm⁻¹, 2.0 km/s, 2.5 ps, 1.9%; branch 1 at q = (1/5, 0, 1/11), ×6, 12 cm⁻¹, 1.5 km/s, 4.4 ps, 1.9%; branch 3 at q = (1/5, 0, 0), ×6, 18 cm⁻¹, 2.8 km/s, 1.1 ps, 1.9%. The modes nearest Γ also stand for the longer waves that the mesh misses, so their shares, and those of the lowest frequencies, depend on the mesh. The four-phonon rates are sampled at random, so the lifetime and share of a mode that is scattered mostly that way can be far off.", "It would be 38% higher without four-phonon scattering, the same with one isotope of each element, and the same by relaxation times, which treat every collision as resisting the flow. Tunnelling between modes gives 80% of it, or 0.51 W/(m K), which is left out of the shares of the heat above. Our own correction for the longest sound waves, which phono3py's mesh samples poorly, gives 3% of the conductivity. In grains of 100 nm, whose walls scatter every phonon, it is 0.63 W/(m K), or 98% as much. Of the heat in those grains, tunnelling aside, half is carried below 71 cm⁻¹ and nine tenths below 446, and the lowest three branches carry 47%. With the bulk crystal's tunnelling, the conductivity within such a grain is 0.64 W/(m K) along a, 0.64 along b and 0.61 along c. Tunnelling isn't calculated again for the mean values without four-phonon scattering, with one isotope of each element and in grains, but is held at 0.51 W/(m K).", "By the fitted force constants, the lowest optical mode at Γ is 62 cm⁻¹, with 72% of its kinetic energy on Sn and 15% on O; and the lowest mode of the waves that double the cell, at q = (1/2, 0, 1/2), is 18 cm⁻¹, moving the atoms mostly perpendicular to c, with 47% of its kinetic energy on Sn, 28% on F and 23% on O (22% on O2). Under 40 cm⁻¹ the fit can be off by tens of cm⁻¹, and can hide a weak instability.", "At 300 K its phonons are strongly damped. Heat then also shifts their frequencies, which is left out, and can change the value by a third or more. The widths and the four-phonon share may be too high, and the conductivity too low, since the crystal has stiff bonds, with phonons up to 1084 cm⁻¹, and where such bonds swing, as in a molecular ion, this method can overstate four-phonon scattering.", "Its harmonic spectrum, by frozen waves, leaves it unsettled whether any mode is imaginary. The lowest came out at 3i cm⁻¹ at q = (1/6, 2/3, 1/2)."]}, "run_times": {"this_property": ["Drawing of randomly displaced supercells: 1 s on 4 vCPUs (AMD EPYC).", "r²SCAN single point, 112 runs: from 9 s (33 atoms, 3 k-points) to 35 s (44 atoms, 2×2×2 k-mesh) on 4 vCPUs (AMD EPYC), summing to 36 min.", "r²SCAN single point, 20 runs (55 atoms): from 7 s to 28 s (both of those: 6 k-points) on 16 vCPUs, summing to 4.3 min.", "r²SCAN DFPT permittivity and Born charges with their ground state (11 atoms, 54 k-points, further k-points of its own for the field's response): 9 s on 16 vCPUs (AMD EPYC).", "phono3py and FourPhonon, phonon Boltzmann transport with three-phonon scattering and randomly sampled four-phonon processes, after a fit of force constants to given forces (11 atoms, 825 three-phonon q-points): 4.0 min on 16 vCPUs (AMD EPYC).", "Together these used 4.7 vCPU-hours."]}}